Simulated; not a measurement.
{"material": "amorphous SiO₂/largely crystalline HfO₂ with an oxide layer of 50% Be and 50% Sn", "family": "dipole layers between amorphous silica and largely crystalline hafnia", "design": {"dopant": "Sn", "codopant": "Be", "share": 50}, "added_cations_1e14_per_cm2": {"Be": 3.63, "Sn": 3.63}, "method": "Learned potentials made this structure. NEP89 quenched the two films, and PET-MAD relaxed them, and then, with every mass set to 25 u, melted the middle of the stack at 5000 K, held it at 3200 K for 4.5 ps, cooled it to 1400 K in 9 ps and then to 100 K, and relaxed it. r²SCAN at 500 eV (PAW, Γ point, dipole correction) then relaxed it for up to 12 steps, towards 0.12 eV/Å. Atoms tagged 0 stayed where the potentials put them, and those tagged 2 moved as one body. The undoped stacks' and crystalline oxides' values were calculated beforehand in the DFT code, with the same PAW files. A threshold shift is the vacuum step of a blank, which is the same stack with a layer of HfO₂, less this stack's.", "check_against_measurements": "This method missed its check: for six elements, differences between mean shifts were 0.32 V off, where 0.25 was allowed and predicting no change gives 0.44. That supports a large change's direction, and not its size. The other quantities are unchecked. No measured shift was compared for Be. No measured shift was compared for Sn.", "limits": "There is no silicon channel, gate metal or fixed charge, and the layer was put at the interface by hand. The potentials have no explicit long-range electrostatics. PET-MAD's energies favour large dipoles more than r²SCAN's do, so it probably exaggerates differences between layers. The slab's free faces can set its gap. The melt's height is fixed by an assumed volume for each oxide, which the added thickness mostly repeats.", "note": "This is one small glass. Its step scatters from glass to glass by 0.6 to 1.2 V, depending on the layer, so only the mean of many is a prediction. A state's shares are as the DFT code divides it among the atoms, and another division would give other shares.", "zero_of_the_shifts": "The blank only adds HfO₂ to HfO₂, which should shift nothing, yet its vacuum step lies 0.26 ± 0.05 V from that of the stack with no layer, for an unknown cause. So the zero of these shifts is unsure by about that much, and those from the blank were mostly more negative than the measured ones.", "threshold_shift_of_all_cells_V": {"mean": -0.002, "standard_error": 0.074, "cells": 120, "mean_from_the_stack_with_no_layer": 0.257}, "r2SCAN": {"vacuum_step_hafnia_less_silica_eV": -1.49, "slab_gap_eV": 2.772, "highest_filled_state_shares": {"O": 0.95, "Si": 0.03, "Hf": 0.0, "Sn": 0.0, "Be": 0.01}, "lowest_empty_state_shares": {"O": 0.56, "Si": 0.02, "Hf": 0.04, "Sn": 0.35, "Be": 0.02}, "threshold_shift_V": -0.332, "largest_force_left_eV_per_angstrom": 0.079, "dopants": {"Be": {"effective_coordination_number": 2.89, "oxygen_bond_angstrom": 1.533, "share_of_its_oxygens_on_Si": 0.58, "share_of_its_oxygens_on_Hf": 0.25}, "Sn": {"effective_coordination_number": 5.27, "oxygen_bond_angstrom": 2.064, "share_of_its_oxygens_on_Si": 0.29, "share_of_its_oxygens_on_Hf": 0.65}}, "Si_O_Si_bridges": 43, "oxygens_on_one_Si": 10, "O_O_bonds": 0}, "structure_from_the_learned_potentials": {"cell_angstrom": [10.5, 10.5, 28.0], "elements": "O O Si O O O O O O Si Si Si Si O O Si O Si O O O Si Si O O Si O O Si O O O O Si O Si Si O O Si O O O O O O O O Si O O O Si O O O O Si Si Si Si O Si Si O O O O O Si O O Hf O O Hf O Hf Hf O O O Hf Hf O O Hf O Hf O Hf O O O Hf O Hf O O O O O Hf O O O O O O O O O O O O O O O O Hf O O Hf Hf O O O Hf O O Hf Hf O O O Hf O O Hf Hf O Hf Hf Hf Sn O Sn O Sn O Be O O Sn O Be Be O O O O O Be O", "tags": "11001001010010001110111011101010100111100110100101100101011000010011101021212121212121112222221211111221222211121111211111121122221122221221212211111111111111111111", "positions_angstrom": [[4.722, 6.266, 13.982], [4.277, 8.509, 9.641], [0.344, 5.976, 5.946], [9.718, 9.804, 5.135], [4.912, 1.667, 10.42], [4.152, 6.838, 7.633], [7.251, 0.693, 5.019], [1.956, 6.216, 13.207], [0.529, 8.757, 7.254], [6.054, 0.591, 10.818], [0.458, 9.596, 8.626], [3.5, 6.407, 6.206], [6.264, 6.411, 14.264], [6.832, 5.11, 6.496], [0.654, 3.058, 7.678], [5.507, 4.121, 6.365], [6.703, 10.403, 9.512], [9.641, 8.96, 11.23], [0.541, 5.062, 11.31], [6.113, 8.684, 7.639], [2.746, 2.385, 9.191], [6.125, 4.177, 9.11], [1.23, 6.497, 11.804], [4.323, 5.068, 5.749], [0.108, 7.72, 11.759], [2.856, 8.485, 10.462], [3.091, 3.279, 11.665], [5.189, 3.599, 7.873], [1.166, 2.089, 8.843], [5.562, 2.706, 5.493], [7.122, 6.985, 13.079], [8.28, 10.356, 7.222], [7.408, 1.319, 11.581], [6.818, 10.139, 7.906], [4.544, 0.043, 5.103], [2.423, 2.548, 12.956], [3.875, 2.92, 10.296], [5.38, 10.257, 12.021], [9.767, 9.2, 9.606], [5.759, 1.071, 5.656], [3.595, 9.379, 7.253], [4.281, 9.769, 14.363], [7.138, 3.044, 9.718], [9.48, 6.137, 6.876], [6.46, 3.696, 12.204], [8.721, 3.647, 7.226], [3.735, 7.748, 5.244], [1.798, 9.298, 9.544], [0.486, 8.895, 5.619], [0.359, 2.551, 10.153], [2.332, 6.965, 10.68], [1.92, 6.02, 6.424], [4.563, 8.34, 8.057], [9.02, 3.407, 11.667], [1.916, 9.595, 5.175], [7.333, 5.323, 8.793], [0.292, 7.362, 5.05], [3.942, 10.175, 12.857], [7.521, 2.977, 11.272], [8.717, 0.44, 5.751], [3.476, 9.358, 5.625], [0.119, 4.393, 5.468], [10.071, 3.192, 6.462], [0.123, 3.506, 11.422], [9.642, 1.796, 5.749], [0.574, 0.648, 8.25], [3.076, 9.148, 11.935], [10.013, 10.373, 12.058], [4.807, 4.272, 10.087], [8.234, 5.179, 7.363], [8.097, 8.662, 11.367], [5.866, 0.78, 7.252], [6.574, 5.802, 21.454], [8.25, 5.493, 17.281], [4.825, 6.916, 21.163], [6.416, 6.742, 17.543], [6.572, 4.429, 22.926], [4.86, 4.053, 18.877], [1.326, 3.139, 22.554], [4.692, 7.878, 17.302], [3.076, 4.43, 22.925], [6.444, 0.29, 19.193], [8.325, 8.389, 22.55], [3.059, 1.502, 17.712], [1.327, 9.644, 20.968], [3.056, 1.058, 12.937], [8.31, 4.143, 18.862], [10.072, 2.943, 18.636], [3.074, 5.802, 21.452], [3.074, 9.679, 22.926], [10.075, 0.556, 21.45], [10.075, 4.432, 22.927], [3.075, 1.989, 22.981], [6.575, 7.238, 22.979], [1.262, 9.371, 18.83], [1.326, 4.393, 20.97], [10.136, 6.72, 17.561], [10.012, 5.481, 19.291], [2.743, 5.936, 15.618], [3.092, 2.938, 19.2], [6.377, 0.099, 15.998], [8.323, 4.394, 20.971], [8.325, 3.138, 22.554], [10.046, 8.144, 19.107], [10.075, 1.99, 22.978], [3.074, 7.238, 22.977], [4.825, 1.667, 21.164], [10.075, 7.241, 22.978], [8.47, 0.358, 17.458], [4.845, 2.509, 17.355], [10.312, 3.029, 15.516], [8.323, 9.643, 20.966], [8.682, 8.247, 17.032], [10.108, 0.185, 19.373], [6.648, 2.978, 19.107], [3.056, 0.267, 19.33], [8.324, 6.918, 21.163], [3.001, 8.24, 19.1], [4.886, 5.387, 17.396], [6.617, 1.517, 17.587], [4.23, 10.426, 17.106], [6.624, 5.515, 19.315], [10.172, 1.596, 16.997], [6.574, 0.553, 21.454], [3.073, 5.49, 19.267], [1.26, 0.359, 17.338], [10.074, 9.682, 22.92], [1.326, 8.389, 22.55], [4.824, 9.64, 20.969], [1.326, 1.67, 21.163], [8.461, 9.418, 18.915], [1.343, 4.012, 18.92], [4.826, 4.391, 20.968], [6.576, 1.988, 22.98], [6.575, 9.68, 22.925], [4.825, 8.386, 22.552], [6.648, 8.291, 18.847], [8.324, 1.669, 21.162], [3.074, 0.553, 21.454], [3.041, 6.698, 17.555], [1.324, 6.918, 21.162], [4.714, 9.304, 18.798], [10.074, 5.804, 21.454], [4.826, 3.138, 22.552], [8.657, 4.212, 15.505], [7.975, 2.565, 14.1], [8.788, 0.82, 13.289], [7.725, 9.592, 13.709], [8.026, 9.512, 15.662], [0.792, 2.705, 12.686], [4.888, 10.125, 15.686], [2.631, 3.29, 14.377], [1.706, 2.899, 17.074], [1.4, 4.425, 15.498], [6.705, 7.286, 15.601], [6.896, 3.61, 13.606], [3.218, 6.231, 14.125], [10.137, 5.619, 15.484], [8.079, 2.893, 16.99], [1.284, 7.902, 17.278], [9.497, 0.414, 15.176], [6.919, 4.822, 14.628], [7.493, 8.356, 12.676], [1.236, 5.361, 17.473]]}, "structure_after_r2SCAN": {"cell_angstrom": [10.5, 10.5, 28.0], "elements": "O O Si O O O O O O Si Si Si Si O O Si O Si O O O Si Si O O Si O O Si O O O O Si O Si Si O O Si O O O O O O O O Si O O O Si O O O O Si Si Si Si O Si Si O O O O O Si O O Hf O O Hf O Hf Hf O O O Hf Hf O O Hf O Hf O Hf O O O Hf O Hf O O O O O Hf O O O O O O O O O O O O O O O O Hf O O Hf Hf O O O Hf O O Hf Hf O O O Hf O O Hf Hf O Hf Hf Hf Sn O Sn O Sn O Be O O Sn O Be Be O O O O O Be O", "tags": "11001001010010001110111011101010100111100110100101100101011000010011101021212121212121112222221211111221222211121111211111121122221122221221212211111111111111111111", "positions_angstrom": [[4.481, 5.841, 14.09], [4.24, 8.434, 9.638], [0.344, 5.976, 5.946], [9.718, 9.804, 5.135], [4.836, 1.579, 10.355], [4.152, 6.838, 7.633], [7.251, 0.693, 5.019], [1.873, 6.035, 13.072], [0.529, 8.757, 7.254], [5.917, 0.471, 10.787], [0.458, 9.596, 8.626], [3.5, 6.407, 6.206], [6.044, 5.934, 14.204], [6.832, 5.11, 6.496], [0.654, 3.058, 7.678], [5.507, 4.121, 6.365], [6.66, 10.332, 9.513], [9.518, 8.729, 11.162], [0.403, 4.933, 11.201], [6.113, 8.684, 7.639], [2.653, 2.417, 9.285], [6.122, 4.124, 9.131], [1.157, 6.333, 11.685], [4.323, 5.068, 5.749], [0.061, 7.565, 11.668], [2.782, 8.305, 10.383], [3.146, 3.154, 11.782], [5.189, 3.599, 7.873], [1.102, 2.089, 8.862], [5.562, 2.706, 5.493], [6.865, 6.507, 12.988], [8.28, 10.356, 7.222], [7.276, 1.132, 11.588], [6.818, 10.139, 7.906], [4.544, 0.043, 5.103], [2.328, 2.304, 12.898], [3.846, 2.877, 10.344], [5.209, 10.123, 11.958], [9.74, 9.186, 9.596], [5.759, 1.071, 5.656], [3.595, 9.379, 7.253], [4.034, 9.538, 14.275], [7.111, 2.967, 9.75], [9.48, 6.137, 6.876], [6.284, 3.436, 12.215], [8.721, 3.647, 7.226], [3.735, 7.748, 5.244], [1.778, 9.234, 9.525], [0.486, 8.895, 5.619], [0.18, 2.453, 10.129], [2.223, 6.786, 10.508], [1.92, 6.02, 6.424], [4.563, 8.34, 8.057], [8.893, 3.272, 11.78], [1.916, 9.595, 5.175], [7.329, 5.26, 8.807], [0.292, 7.362, 5.05], [3.764, 9.942, 12.762], [7.425, 2.804, 11.315], [8.717, 0.44, 5.751], [3.476, 9.358, 5.625], [0.119, 4.393, 5.468], [10.071, 3.192, 6.462], [-0.027, 3.398, 11.41], [9.642, 1.796, 5.749], [0.574, 0.648, 8.25], [2.964, 8.844, 11.897], [9.727, 10.083, 12.126], [4.796, 4.206, 10.113], [8.234, 5.179, 7.363], [8.02, 8.214, 11.244], [5.866, 0.78, 7.252], [6.233, 4.9, 21.419], [7.951, 4.807, 17.241], [4.484, 6.014, 21.128], [6.052, 5.895, 17.474], [6.232, 3.528, 22.891], [4.502, 3.191, 18.841], [0.986, 2.237, 22.519], [4.37, 7.036, 17.241], [2.735, 3.528, 22.89], [6.09, -0.57, 19.166], [7.984, 7.487, 22.515], [2.714, 0.666, 17.68], [0.987, 8.742, 20.932], [2.837, 0.786, 12.713], [7.977, 3.37, 18.816], [9.717, 2.128, 18.576], [2.733, 4.9, 21.417], [2.734, 8.778, 22.891], [9.734, -0.346, 21.415], [9.734, 3.53, 22.892], [2.734, 1.087, 22.946], [6.234, 6.337, 22.944], [0.948, 8.539, 18.802], [0.986, 3.492, 20.935], [9.819, 5.977, 17.531], [9.688, 4.637, 19.252], [2.376, 5.287, 15.546], [2.733, 2.075, 19.179], [6.089, -0.669, 16.038], [7.982, 3.492, 20.936], [7.984, 2.236, 22.519], [9.707, 7.298, 19.098], [9.734, 1.089, 22.943], [2.733, 6.336, 22.942], [4.484, 0.765, 21.129], [9.734, 6.34, 22.943], [8.167, -0.277, 17.553], [4.515, 1.661, 17.361], [9.998, 2.301, 15.462], [7.982, 8.742, 20.931], [8.598, 7.666, 16.93], [9.815, -0.683, 19.365], [6.33, 2.157, 19.123], [2.726, -0.598, 19.286], [7.984, 6.016, 21.128], [2.708, 7.386, 19.064], [4.528, 4.534, 17.352], [6.347, 0.746, 17.617], [3.865, 9.585, 17.048], [6.272, 4.692, 19.244], [9.867, 0.817, 16.93], [6.234, -0.349, 21.418], [2.718, 4.618, 19.224], [0.91, -0.449, 17.313], [9.733, 8.78, 22.885], [0.985, 7.487, 22.515], [4.484, 8.738, 20.934], [0.986, 0.768, 21.128], [8.159, 8.641, 18.848], [0.997, 3.178, 18.88], [4.485, 3.49, 20.933], [6.235, 1.087, 22.945], [6.235, 8.778, 22.89], [4.485, 7.484, 22.517], [6.375, 7.449, 18.702], [7.984, 0.768, 21.127], [2.734, -0.349, 21.419], [2.713, 5.885, 17.532], [0.984, 6.017, 21.126], [4.404, 8.474, 18.731], [9.733, 4.902, 21.419], [4.485, 2.236, 22.517], [8.356, 3.52, 15.484], [7.584, 2.073, 14.108], [8.373, 0.31, 13.334], [7.359, 9.041, 13.59], [7.637, 8.686, 15.533], [0.738, 2.643, 12.638], [4.592, 9.528, 15.65], [2.486, 2.755, 14.44], [1.376, 2.086, 17.028], [1.09, 3.703, 15.489], [6.528, 6.804, 15.569], [6.567, 3.186, 13.624], [2.953, 5.77, 14.13], [9.838, 4.896, 15.4], [7.686, 2.244, 16.947], [0.985, 7.102, 17.276], [9.029, -0.24, 15.194], [6.65, 4.367, 14.655], [7.312, 7.842, 12.491], [0.895, 4.547, 17.418]]}, "run_times": ["melt and quench of 2 cells with the learned potential PET-MAD, 64 runs (164 atoms): 2,167 to 7,486 s each on 4 vCPUs (AMD EPYC, Intel Xeon).", "r²SCAN relaxation, 128 runs (164 atoms): 135 to 988 s each on 16 vCPUs (AMD EPYC, Intel Xeon).", "HSE06 single point, 4 runs (164 atoms): 730 to 1,393 s each on 16 vCPUs (AMD EPYC, Intel Xeon)."]}